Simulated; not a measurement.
{"formula": "C2H6MnO6S", "space_group": "Fddd", "property": "band gap", "method": {"name": "HSE06, without phonons or spin–orbit coupling", "program": "dft"}, "notes": ["HSE06's band edges were sought on its k-mesh, at points where the ground state's bands lie at or near their edges, and where its own levels pointed to a narrower gap. So a place that symmetry doesn't fix is usually taken from those bands, and is only rough.", "Excitations within a partly filled d shell can absorb light far below this gap.", "Coordinates of k are in the reciprocal axes of the conventional cell.", "The remaining notes are on the crystal's structure and ground state.", "r²SCAN+U+rVV10 can choose the wrong magnetic order, or give one to a crystal that really has none."], "values": {"band_gap_eV": 6.42, "gap_type": "indirect", "valence_top_at": "near k = (0, 0.8, 0)", "conduction_bottom_at": "near k = (0, 0, 0.27)", "least_direct_gap_eV": 6.48, "least_direct_gap_at": "near k = (0, 0, 0.27)", "sizes_of_the_largest_moments_within_atomic_spheres_μB": {"Mn": 4.3}}, "structure": {"origin_choice": 2, "cell": {"a": 12.4, "b": 13.264, "c": 13.998}, "sites": [["Mn", "16g", 0.125, 0.125, 0.3071], ["H", "32h", 0.0182, 0.3615, 0.7748], ["H", "32h", 0.0554, 0.0233, 0.5945], ["H", "32h", 0.0784, 0.2769, 0.4367], ["C", "32h", 0.0107, 0.282, 0.7939], ["O", "32h", 0.0468, 0.35, 0.1766], ["O", "32h", 0.0663, 0.0279, 0.1947], ["O", "32h", 0.106, 0.0011, 0.4084], ["S", "16f", 0.125, 0.2862, 0.125]], "relaxed_in": "r²SCAN+U+rVV10 (U = 1.7 eV on Mn)", "starting_structure": "a measured one from the Crystallography Open Database"}, "ground_state": {"method": "r²SCAN+U+rVV10", "program": "dft", "energy_above_hull_meV_per_atom": 138, "band_gap_eV": 5.19, "magnetic_order": "antiferromagnetic"}, "notes_on_the_results": {"on_the_method": {"known_error": "We have no test on such salts of divalent manganese, and in our tests on ten ionic halides without moments, to which it gave 4 to 6 eV, HSE06 was 1.1 to 2.6 eV narrower than the measured band gap."}}, "run_times": {"this_property": ["HSE06 single point with band energies (64 atoms, 2×2×2 k-mesh, bands at 2 k-points, spin-polarised): 60 s on 16 vCPUs (AMD EPYC)."]}}